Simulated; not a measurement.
{"title": "A matched pair for the selective deposition of Mo: Mo(C₆H₆)₂, with SiMe₂(NMe₂)₂ as the inhibitor, on Mo(110) and on SiO₂", "precursor": "Mo(C₆H₆)₂ [bis(benzene)molybdenum]", "inhibitor": "SiMe₂(NMe₂)₂ [bis(dimethylamino)dimethylsilane]", "co-reactant": "H₂ [hydrogen]", "series": ["Selective deposition: each precursor, after SiMe₂(NMe₂)₂ [bis(dimethylamino)dimethylsilane], on two surfaces. The first is bare Mo(110), and the second is amorphous SiO₂ with 4.1 OH per nm²", "Selective deposition: Mo(C₆H₆)₂ [bis(benzene)molybdenum], after each inhibitor, on two surfaces. The first is bare Mo(110), and the second is amorphous SiO₂ with 4.1 OH per nm²"], "method": "Plane-wave PAW DFT, on periodic slabs. Learned potentials quenched any glass and proposed the poses and paths, and r²SCAN+rVV10 refined the lowest, so it gives the structures, bond lengths and charges. The other functionals' energies are single points on those structures, with hybrids only where the slab has a gap. A lower pose or path may exist, and only a few sorts of first reaction were searched. On a layer those were up to three sorts at what is left of the surface, and one attack on the inhibitor.", "known_errors": "Such calculations failed our test of whether they predict a measured selectivity. A kinetic rule, which we fixed beforehand, turned their energies into a call of growth on one surface, on the other, or with no selectivity. It was right for 22 of 50 published cases (44%), where always saying “no selectivity” is right for 25. Of the 25 selective cases it got 6 and had 3 backwards, and it called 9 of the other 25 selective. Where all the functionals agreed it was right for 19 of 38. On 24 further cases it got 11, as does that same guess. This tests the slabs, the energies and that rule together, and says nothing of any one energy's accuracy. The simpler comparisons of rates that are given here weren't tested themselves, and neither they nor the methods' agreement should be read as a forecast of whether or where a film grows. Each surface is one small, ideal patch, which is taken to stay as it is. A rate is that of the most reactive site that was found, however scarce, so a face with few such sites can seem as reactive as one with many. Steps, grain boundaries, dirt, later reactions, the precursor's decomposition in the gas and the growth of nuclei are left out, so a ratio of first steps' rates isn't a film's selectivity. This method's transition states missed our check against measurements: r²SCAN+rVV10 put 18 of 19, mostly of small molecules on silicon and metals, lower against the gas than experiments do, and was off by 0.38 eV on average (76% of their mean size, or 3.7 decades in a rate at 250 °C), and rev-vdW-DF2 by 0.30 eV (59%). A second check judged r²SCAN+rVV10's mean errors by pass marks that we fixed beforehand. Its measurements are mostly of small molecules, and its desorptions mostly of weakly bound ones, near 200 K. The 55 free-energy barriers to desorption from metals were 22% off, mostly too high, which passes, but is no better than guessing one value for all (rev-vdW-DF2 was 30% off, mostly too low, and misses). Without Au and Ag r²SCAN+rVV10's error is 32%, which would miss. The 31 on bare oxides and graphite were 18% off, which passes (rev-vdW-DF2 was 29% off, and misses). The 20 prefactors of desorption were 1.5 decades off, mostly too high, which only just passes, but is no better than guessing one value for all. The 16 free-energy barriers to a first reaction on metals were 26% off, mostly too low, which misses (rev-vdW-DF2 was 26% off, mostly too low, and misses). The 14 free-energy barriers to a layer's decomposition on metals were 51% off, mostly too high, which misses, and is no better than guessing one value for all (rev-vdW-DF2 was 50% off, and misses). The worst was four times too high, in a perfect layer that left its fragments no free site, and 3 more layers gave no value. The 10 chances that a precursor reacts at a collision were 4.2 decades off, too high in 8, which misses, and is no better than guessing one value for all (rev-vdW-DF2 was 4.0 decades off, too high in 8, and misses). About half of those references are our estimates from the dose that saturates a face, whereas the calculation is for its best site. The 12 chances that H₂ or CH₄ reacts at a collision with a metal were 1.6 decades off, too high in 12, which passes (rev-vdW-DF2 was 1.0 decades off, too high in 10, and passes). The 43 full layers' densities were 27% off, which misses. On metals the outcome was right for 42 of 43 molecules that react on heating, and 18 of 27 that leave whole, which misses. Another 5 of its slowest cases hadn't ended. No rate was checked for a precursor of Mo, Ru or Hf, on a native oxide, or for any precursor on a layer. The SiO₂ slab isn't in its lowest form. The values here count from the slab as it was prepared, unless they say otherwise.", "definitions": "Energies are electronic ones, in eV, with no zero-point term. A binding energy, a top and a reaction energy count from the surface and the molecule apart, and are negative where they lie lower. A reaction's top is its highest saddle, or what stands in for one, and its products may lie higher still. Its barrier is that top above the whole molecule's bound state, as it's given. No barrier was searched between that state and the gas or a path's start, so the desorption barrier is taken as the binding's size. A reaction's values are those of the site where its path was followed, and its product may lie lower at another. A table of the fastest reaction's rates takes each method's own fastest at each temperature. But on a layer each reaction's way in from the gas was followed too, and gives the top where it's the harder step. A layer's loss counts from the intact layer, with any co-reactant apart. It's that of one of the better-held molecules, so a weaker one may go sooner, and the last ones later. A method that has no value for it is given r²SCAN+rVV10's in the fates. Those and the uptakes are a freshly dosed layer's, before any co-reactant. A star marks what is bound to the surface, and ·H a molecule or ligand that has taken up a hydrogen.", "rates": {"about": "Rates are by transition-state theory, from each named method's energies on r²SCAN+rVV10's structures, with a value for each temperature. The spread is the range of the methods' logarithms. rev-vdW-DF2 and optB88-vdW are close kin, so their agreement shows little. Gases are ideal, with their translation, rigid rotation, symmetry number and spin. Calculated vibrations are r²SCAN+rVV10's harmonic ones, of the whole molecule and of the surface's light atoms that it engages. A small imaginary one counts as real, and any under 50 cm⁻¹ is raised to that. Estimated vibrations come from a rule of ours, which turns a gas's rigid motions into soft vibrations and is fitted to calculated ones, so their prefactors are only typical ones. On 919 calculated states, most of them outside that fit, it misses the free energy's thermal part by 12% on average (about 13-fold in a rate at 280 °C), and by far more with bulky ligands, so it's shifted to match a like calculated state where there is one. For a bulky precursor that is bonded or reacting on an insulator's layer, that shift instead comes from fits of ours to how tightly its structure is held, made on about 4,000 calculated states. With each face left out in turn, they miss those states' thermal part by 5% on average (about threefold in a rate at 250 °C). They're less sure in the most crowded states, and at a top that is no saddle. On a conductor's layer the same fits are used, and are less sure, since they were made on insulators. They're corrected there by half of their mean miss on the clean face, for that precursor or else for others. Every site is taken to cover 0.2 nm², to match the calculated one, to ignore its neighbours and to trap each molecule that strikes it while it's empty. Desorption follows from that by detailed balance. “At once” marks a constant over kT/h, about 10¹³ s⁻¹, where this theory fails and no spread is given. A reaction's rate is how fast an unreacted site is converted for good, if that were its only reaction. A product can fall back until its by-product leaves, or until a further step uses it up, which is assumed to take a second. Only the time that a site spends unreacted is counted, so a rate can exceed that step's. A layer's group that leaves as a molecule counts as lost only once it's in the gas. An H atom that splits off an arriving molecule on a metal is assumed not to return. The rate includes the wait for a molecule, so it can't exceed the collisions, and methods that all reach that limit may still differ on the barrier. Tunnelling, other conformers and a weakly bound molecule's free gliding are left out, so the spread isn't the whole error. These are single steps on an ideal face, and not rates of growth.", "celsius": [150, 250, 350], "pressures_Pa": {"precursor": 10, "inhibitor": 100, "co-reactant": 100}}, "surfaces": {"Mo(110)": {"is": "bare Mo(110)", "work_function_eV": {"r²SCAN+rVV10": 4.74}}, "SiO₂": {"is": "amorphous SiO₂ with 4.1 OH per nm²", "note": "This is one patch of 1.5 nm² of one glass, whose sites differ from each other and from other patches'. It has strained small rings, and hollows about 5 Å deep.", "slab's_band_edges_from_the_vacuum_eV": {"r²SCAN+rVV10": {"highest_filled": -8.15, "lowest_empty": -1.93}, "HSE06-D3(BJ)": {"highest_filled": -9.09, "lowest_empty": -1.75}}}}, "precursor_on_the_clean_surfaces": {"Mo(110)": {"cell": "1.12 nm², 64 atoms before the gas, 3×3 k-points and 510 eV", "doubts": ["Some of these results are doubtful; see the notes after them."], "whole_molecule": {"held_by": "3 bonds between its Mo and the face's Mo and 15 bonds between its C and the face's Mo", "shortest_distances_Å": {"its Mo to the face's Mo": 2.44, "its C to the face's Mo": 2.16}, "its_most_stretched_bond": "Mo–C, by 128%", "bader_charge_of_the_bound_molecule_e": -2.13, "binding_energy_eV": {"r²SCAN+rVV10": -4.48, "rev-vdW-DF2": -4.0, "optB88-vdW": -3.71, "spread": "0.77 eV (17%)"}, "vibrations": "calculated"}, "fastest_reaction_by_r²SCAN+rVV10_at_250_C": {"equation": "Mo(C₆H₆)₂ → C₁₂H₁₁Mo* + H*, by C–H scission", "doubts": ["Its top is the highest structure on the lowest way through all that DFT's search calculated, and may be no true saddle.", "Some of these results are doubtful; see the notes after them."], "sort": "scission of one of its C–H bonds", "lengths_at_its_top_Å": {"C–H, parting": 1.58}, "bader_charge_of_the_gas's_atoms_at_its_end_e": -2.71, "reaction_energy_eV": {"r²SCAN+rVV10": -4.9, "rev-vdW-DF2": -4.37, "optB88-vdW": -4.07, "spread": "0.83 eV (17%)"}, "vibrations": "calculated", "log10_prefactor_per_second_at_250_C": 13.2, "notes_on_the_results": {"doubts": ["An approximate top stands in for its transition state, so its rate is rough.", "On its path the molecule comes near its periodic image, so the values include that contact."]}}, "notes_on_the_results": {"doubts": ["The bound molecule comes within 2.0 Å of its periodic image, so its energy includes that contact.", "The bound molecule has a bond far longer than in the gas (Mo–C, by 128%), so it's only loosely called whole. Its binding, and the barriers that count from it, are those of a molecule that has already opened or partly come apart."]}}, "SiO₂": {"cell": "1.45 nm², 101 atoms before the gas, 1×1 k-points and 540 eV", "whole_molecule": {"held_by": "no bond or hydrogen bond, going by distances", "shortest_distances_Å": {"its Mo to the face's H": 2.81}, "bader_charge_of_the_bound_molecule_e": 0.11, "binding_energy_eV": {"r²SCAN+rVV10": -1.07, "rev-vdW-DF2": -0.94, "optB88-vdW": -1.21, "HSE06-D3(BJ)": -1.13, "ωB97M-V": -1.14, "spread": "0.27 eV (25%)"}, "vibrations": "calculated", "desorption": {"log10_prefactor_per_second_at_250_C": 16.7, "log10_rate_constant_per_second": {"r²SCAN+rVV10": [5.6, 7.7, 9.2], "rev-vdW-DF2": [7.2, 9.0, 10.2], "optB88-vdW": [4.0, 6.5, 8.1], "HSE06-D3(BJ)": [4.9, 7.2, 8.7], "ωB97M-V": [4.8, 7.1, 8.6], "spread": [3.2, 2.5, 2.1]}}}, "fastest_reaction_by_r²SCAN+rVV10_at_250_C": {"equation": "O–H* + Mo(C₆H₆)₂ → O–Mo(C₆H₆)(C₆H₆·H)*", "doubts": ["Some of these results are doubtful; see the notes after them."], "sort": "addition of the face's O–H to its C₆H₆ ligand and its Mo", "lengths_at_its_top_Å": {"O–H, parting": 3.29, "H–C, forming": 2.34, "Mo–O, forming": 2.79}, "bader_charge_of_the_gas's_atoms_at_its_end_e": 0.84, "reaction_energy_eV": {"r²SCAN+rVV10": -1.01, "rev-vdW-DF2": -0.96, "optB88-vdW": -1.34, "HSE06-D3(BJ)": -0.91, "ωB97M-V": -0.94, "spread": "0.43 eV (43%)"}, "vibrations": "calculated", "log10_prefactor_per_second_at_250_C": 12.3, "notes_on_the_results": {"doubts": ["By r²SCAN+rVV10 at 250 °C its product mostly falls back, so its rate rests on the assumed further step, and would be higher if that is quicker.", "Another proposed path, which might be lower, came to nothing in DFT.", "Its reaction energy is that of a lower form of the product, to which no way was calculated."]}}, "other_reactions": [{"equation": "Mo(C₆H₆)₂ → Mo(C₆H₆)* + C₆H₆", "no_result": "DFT followed it, but its top, its product or its rate was unsound, so its values are left out. As calculated it wasn't clearly faster than those that are given, though it might be."}]}}, "inhibitor_on_the_clean_surfaces": {"Mo(110)": {"cell": "1.12 nm², 64 atoms before the gas, 3×3 k-points and 510 eV", "doubts": ["Some of these results are doubtful; see the notes after them."], "whole_molecule": {"held_by": "2 bonds between its N and the face's Mo, 2 bonds between its Si and the face's Mo and 2 bonds between its C and the face's Mo", "shortest_distances_Å": {"its N to the face's Mo": 2.25, "its Si to the face's Mo": 2.76, "its C to the face's Mo": 2.63}, "its_most_stretched_bond": "Si–N, by 16%", "bader_charge_of_the_bound_molecule_e": -0.75, "binding_energy_eV": {"r²SCAN+rVV10": -1.84, "rev-vdW-DF2": -1.55, "optB88-vdW": -1.46, "spread": "0.38 eV (21%)"}, "vibrations": "calculated", "desorption": {"log10_prefactor_per_second_at_250_C": 21.4, "log10_rate_constant_per_second": {"r²SCAN+rVV10": [-0.8, 3.5, 6.3], "rev-vdW-DF2": [2.6, 6.2, 8.7], "optB88-vdW": [3.7, 7.1, 9.4], "spread": [4.5, 3.6, 3.1]}}}, "fastest_reaction_by_r²SCAN+rVV10_at_250_C": {"equation": "SiMe₂(NMe₂)₂ → C₆H₁₇N₂Si* + H*, by C–H scission", "doubts": ["Some of these results are doubtful; see the notes after them."], "sort": "scission of one of its C–H bonds", "lengths_at_its_top_Å": {"C–H, parting": 1.44}, "bader_charge_of_the_gas's_atoms_at_its_end_e": -1.15, "reaction_energy_eV": {"r²SCAN+rVV10": -2.79, "rev-vdW-DF2": -2.43, "optB88-vdW": -2.37, "spread": "0.42 eV (15%)"}, "vibrations": "calculated and estimated", "log10_prefactor_per_second_at_250_C": 13.2, "notes_on_the_results": {"doubts": ["Its reaction energy is that of a lower form of the product, to which no way was calculated."]}}, "other_reactions": [{"equation": "SiMe₂(NMe₂)₂ → SiMe₂(NMe₂)* + NMe₂*", "doubts": ["Some of these results are doubtful; see the notes after them."], "r²SCAN+rVV10": {"reaction_energy_eV": -2.49}, "notes_on_the_results": {"doubts": ["On its path the molecule comes near its periodic image, so the values include that contact."]}}], "notes_on_the_results": {"doubts": ["The bound molecule comes within 3.0 Å of its periodic image, so its energy includes that contact."]}}, "SiO₂": {"cell": "1.45 nm², 101 atoms before the gas, 1×1 k-points and 540 eV", "whole_molecule": {"held_by": "2 hydrogen bonds between its N and the face's H", "shortest_distances_Å": {"its N to the face's H": 1.6}, "bader_charge_of_the_bound_molecule_e": 0.17, "binding_energy_eV": {"r²SCAN+rVV10": -1.3, "rev-vdW-DF2": -1.23, "optB88-vdW": -1.45, "HSE06-D3(BJ)": -1.28, "ωB97M-V": -1.21, "spread": "0.24 eV (18%)"}, "vibrations": "calculated", "desorption": {"log10_prefactor_per_second_at_250_C": 20.2, "log10_rate_constant_per_second": {"r²SCAN+rVV10": [5.7, 8.5, 10.3], "rev-vdW-DF2": [6.5, 9.1, 10.9], "optB88-vdW": [3.9, 7.0, 9.1], "HSE06-D3(BJ)": [5.9, 8.6, 10.4], "ωB97M-V": [6.7, 9.3, 11.0], "spread": [2.8, 2.3, 1.9]}}}, "fastest_reaction_by_r²SCAN+rVV10_at_250_C": {"equation": "O–H* + SiMe₂(NMe₂)₂ → O–SiMe₂(NMe₂)* + HNMe₂", "sort": "exchange of its NMe₂ with the face's O–H", "lengths_at_its_top_Å": {"O–H, parting": 1.95, "H–N, forming": 1.02, "Si–O, forming": 2.2}, "desorption_barrier_of_the_by_product_eV": {"r²SCAN+rVV10": 0.41, "rev-vdW-DF2": 0.37, "optB88-vdW": 0.54, "HSE06-D3(BJ)": 0.41, "ωB97M-V": 0.45, "spread": "0.17 eV (41%)"}, "vibrations": "calculated", "log10_prefactor_per_second_at_250_C": 11.3}}}, "inhibitor_layers": {"Mo(110)": {"form": "a layer of SiC₆H₁₇N₂ from SiMe₂(NMe₂)₂, held by C–Mo and N–Mo bonds (SiMe₂(NMe₂)₂ → SiC₆H₁₇N₂* + ½ H₂)", "doubts": ["Some of these results are doubtful; see the notes after them."], "molecules_in_the_cell": 3, "molecules_per_nm2": 2.0, "height_Å": 5.6, "bonds_to_the_face": {"C–Mo": {"for_each_molecule": 2.3, "mean_Å": 2.39}, "N–Mo": {"for_each_molecule": 1.7, "mean_Å": 2.5}}, "share_of_the_face_hidden_from_above": 0.94, "widest_opening_from_above_Å": 1.3, "widest_opening_with_one_missing_Å": 5.2, "energy_of_adding_the_first_eV": {"r²SCAN+rVV10": -2.08, "rev-vdW-DF2": -1.85, "optB88-vdW": -1.8, "spread": "0.28 eV (13%)"}, "loss_by_heat": {"equation": "C₆H₁₇N₂Si* → CH₂* + C₅H₁₅N₂Si*", "doubts": ["Only the scission of one of each molecule's Si–C bonds was searched. Its other bonds may part far sooner.", "Some of these results are doubtful; see the notes after them."], "reaction_energy_eV": {"r²SCAN+rVV10": -0.36, "rev-vdW-DF2": -0.3, "optB88-vdW": -0.18, "spread": "0.18 eV (50%)"}, "vibrations": "calculated and estimated", "log10_rate_of_crossing_its_top_per_molecule_per_second": {"r²SCAN+rVV10": [10.2, 10.7, 11.1], "rev-vdW-DF2": [10.7, 11.1, 11.4], "optB88-vdW": [9.7, 10.3, 10.7], "spread": [1.0, 0.8, 0.7]}, "notes_on_the_results": {"doubts": ["By r²SCAN+rVV10 at 250 °C its product mostly falls back, so its rate of crossing is an upper limit on its decomposing by this path.", "In C₆H₁₇N₂Si* → CH₂* + C₅H₁₅N₂Si* nothing was followed to the gas. Its products lie where the path ended, which may be far above their lowest places. So the molecule may decompose nearly as fast as it crosses that top."]}}, "notes_on_the_results": {"doubts": ["The program warned of the cell with 4 molecules (density in vacuum)."]}}, "SiO₂": {"form": "a layer of SiC₄H₁₂N from SiMe₂(NMe₂)₂, held by Si–O bonds, in place of some of the face's H (SiMe₂(NMe₂)₂ + H* → SiC₄H₁₂N* + C₂H₇N)", "molecules_in_the_cell": 3, "molecules_per_nm2": 2.1, "height_Å": 3.8, "bonds_to_the_face": {"Si–O": {"for_each_molecule": 1.0, "mean_Å": 1.68}}, "share_of_the_face_hidden_from_above": 0.74, "widest_opening_from_above_Å": 4.0, "widest_opening_with_one_missing_Å": 6.1, "face's_protons_left_in_the_cell": {"O–H": 3}, "energy_of_adding_the_first_eV": {"r²SCAN+rVV10": -1.47, "rev-vdW-DF2": -1.4, "optB88-vdW": -1.56, "HSE06-D3(BJ)": -1.49, "ωB97M-V": -1.41, "spread": "0.16 eV (11%)"}, "loss_by_heat": {"equation": "C₄H₁₂NOSi* + H* → C₄H₁₃NOSi", "doubts": ["Some of these results are doubtful; see the notes after them."], "reaction_energy_with_the_by_product_in_the_gas_eV": {"r²SCAN+rVV10": 2.52, "rev-vdW-DF2": 2.26, "optB88-vdW": 2.59, "HSE06-D3(BJ)": 2.54, "ωB97M-V": 2.56, "spread": "0.33 eV (13%)"}, "vibrations": "calculated", "log10_rate_per_molecule_per_second": {"r²SCAN+rVV10": [-11.2, -6.6, -3.4], "rev-vdW-DF2": [-9.2, -4.9, -2.0], "optB88-vdW": [-10.5, -5.7, -2.6], "HSE06-D3(BJ)": [-10.9, -6.3, -3.2], "ωB97M-V": [-10.9, -6.3, -3.2], "spread": [2.0, 1.7, 1.4]}, "notes_on_the_results": {"doubts": ["Another proposed path, which might be lower, came to nothing in DFT.", "A path with a saddle 0.22 eV lower was passed over, for its poorer product or its other stages.", "The layer is crowded, in that its weakest molecule gains 0.5 eV less than a lone one in r²SCAN+rVV10. Any one molecule's loss can relieve that, so a fast loss may only thin the layer."]}}, "loss_by_H₂": {"equation": "C₄H₁₂NSi* + H₂ → C₄H₁₃NSi + H*", "doubts": ["Some of these results are doubtful; see the notes after them."], "reaction_energy_with_the_by_product_in_the_gas_eV": {"r²SCAN+rVV10": 1.38, "rev-vdW-DF2": 1.21, "optB88-vdW": 1.52, "HSE06-D3(BJ)": 1.34, "ωB97M-V": 1.49, "spread": "0.31 eV (22%)"}, "vibrations": "calculated", "log10_rate_per_molecule_per_second": {"r²SCAN+rVV10": [-27.7, -21.8, -17.7], "rev-vdW-DF2": [-26.4, -20.7, -16.8], "optB88-vdW": [-27.9, -21.9, -17.8], "HSE06-D3(BJ)": [-27.3, -21.4, -17.4], "ωB97M-V": [-30.0, -23.6, -19.2], "spread": [3.6, 2.9, 2.4]}, "notes_on_the_results": {"doubts": ["The layer is crowded, in that its weakest molecule gains 0.5 eV less than a lone one in r²SCAN+rVV10. Any one molecule's loss can relieve that, so a fast loss may only thin the layer."]}}}}, "precursor_on_a_full_layer": {"Mo(110)": {"note": "These take the layer as given, though r²SCAN+rVV10 doesn't show it to stay at 150 or 250 or 350 °C.", "cell": "1.54 nm², with 166 atoms in the slab and its layer, 2×2 k-points and a cutoff of 510 eV", "whole_molecule": {"held_by": "no bond or hydrogen bond, going by distances", "shortest_distances_Å": {"its H to an inhibitor's H": 2.17}, "height_of_its_Mo_above_the_undisturbed_layer's_highest_heavy_atom_Å": 2.0, "bader_charge_of_the_bound_molecule_e": 0.0, "binding_energy_eV": {"r²SCAN+rVV10": -0.69, "rev-vdW-DF2": -0.58, "optB88-vdW": -0.81, "spread": "0.23 eV (33%)"}, "vibrations": "estimated", "desorption": {"log10_prefactor_per_second_at_250_C": 16.4, "log10_rate_constant_per_second": {"r²SCAN+rVV10": [9.5, 10.9, 11.7], "rev-vdW-DF2": [10.9, 12.0, 12.7], "optB88-vdW": [8.1, 9.7, 10.8], "spread": [2.8, 2.3, 1.9]}}}, "fastest_reaction_by_r²SCAN+rVV10_at_250_C": {"equation": "Mo(C₆H₆)₂ → C₁₂H₁₁Mo* + H*, by C–H scission", "doubts": ["Some of these results are doubtful; see the notes after them."], "sort": "scission of one of its C–H bonds", "lengths_at_its_top_Å": {"C–H, parting": 1.44}, "vibrations": "estimated", "log10_prefactor_per_second_at_250_C": 10.8, "notes_on_the_results": {"doubts": ["By r²SCAN+rVV10 at 250 °C its H could return within a second, so its rate holds only if that H is carried off.", "Its saddle wasn't followed down to the reactants and the products.", "The search moved inhibitors by up to 3.6 Å across the face, and the energies include that. No barrier to those moves was calculated, so the layer may block more than this shows."]}}}, "SiO₂": {"cell": "1.45 nm², with 152 atoms in the slab and its layer, 1×1 k-points and a cutoff of 540 eV", "not_searched": ["The clean face's reaction Mo(C₆H₆)₂ → Mo(C₆H₆)* + C₆H₆ wasn't searched here."], "whole_molecule": {"held_by": "no bond or hydrogen bond, going by distances", "shortest_distances_Å": {"its C to an inhibitor's H": 2.52}, "height_of_its_Mo_above_the_undisturbed_layer's_highest_heavy_atom_Å": 1.1, "bader_charge_of_the_bound_molecule_e": 0.01, "binding_energy_eV": {"r²SCAN+rVV10": -0.72, "rev-vdW-DF2": -0.68, "optB88-vdW": -1.0, "HSE06-D3(BJ)": -0.79, "ωB97M-V": -0.83, "spread": "0.32 eV (44%)"}, "vibrations": "estimated", "desorption": {"log10_prefactor_per_second_at_250_C": 16.4, "log10_rate_constant_per_second": {"r²SCAN+rVV10": [9.2, 10.6, 11.5], "rev-vdW-DF2": [9.7, 11.0, 11.9], "optB88-vdW": [5.8, 7.9, 9.2], "HSE06-D3(BJ)": [8.3, 9.9, 10.9], "ωB97M-V": [7.9, 9.6, 10.7], "spread": [3.9, 3.1, 2.7]}}}, "other_reactions": [{"equation": "O–H* + Mo(C₆H₆)₂ → O–Mo(C₆H₆)(C₆H₆·H)*", "notes_on_the_results": {"doubts": ["At 250 °C its product mostly falls back."]}}]}}, "precursor_on_a_layer_with_one_molecule_missing": {"Mo(110)": {"note": "These take the layer as given, though r²SCAN+rVV10 doesn't show it to stay at 150 or 250 or 350 °C.", "cell": "1.54 nm², with 140 atoms in the slab and its layer, 2×2 k-points and a cutoff of 510 eV", "doubts": ["Some of these results are doubtful; see the notes after them."], "not_searched": ["No further reaction was searched, since in the learned potential the precursor reacts freely with the face itself."], "whole_molecule": {"held_by": "bonding of its Mo to the face's Mo, bonding of its C to the face's Mo and bonding of its H to the face's Mo", "shortest_distances_Å": {"its C to the face's Mo": 2.22, "its Mo to the face's Mo": 2.48}, "height_of_its_Mo_above_the_undisturbed_layer's_highest_heavy_atom_Å": -2.7, "bader_charge_of_the_bound_molecule_e": -1.27, "binding_energy_eV": {"r²SCAN+rVV10": -2.6, "rev-vdW-DF2": -2.35, "optB88-vdW": -2.42, "spread": "0.25 eV (10%)"}, "vibrations": "estimated", "desorption": {"log10_prefactor_per_second_at_250_C": 17.3, "log10_rate_constant_per_second": {"r²SCAN+rVV10": [-14.4, -8.3, -4.2], "rev-vdW-DF2": [-11.5, -5.9, -2.2], "optB88-vdW": [-12.2, -6.6, -2.8], "spread": [2.9, 2.4, 2.0]}}}, "fastest_reaction_by_r²SCAN+rVV10_at_250_C": {"equation": "Mo(C₆H₆)₂ → C₁₂H₁₁Mo* + H*, by C–H scission", "doubts": ["Some of these results are doubtful; see the notes after them."], "sort": "scission of one of its C–H bonds", "lengths_at_its_top_Å": {"C–H, parting": 1.47}, "reaction_energy_eV": {"r²SCAN+rVV10": -3.05, "rev-vdW-DF2": -2.75, "optB88-vdW": -2.86, "spread": "0.30 eV (10%)"}, "vibrations": "estimated", "notes_on_the_results": {"doubts": ["Its saddle wasn't followed down to the reactants and the products.", "The search moved inhibitors by up to 2.4 Å across the face, and the energies include that. No barrier to those moves was calculated, so the layer may block more than this shows."]}}, "notes_on_the_results": {"doubts": ["The search moved inhibitors by up to 2.2 Å across the face, and the energies include that. No barrier to those moves was calculated, so the layer may block more than this shows."]}}, "SiO₂": {"cell": "1.45 nm², with 135 atoms in the slab and its layer, 1×1 k-points and a cutoff of 540 eV", "not_searched": ["The clean face's reaction Mo(C₆H₆)₂ → Mo(C₆H₆)* + C₆H₆ wasn't searched here."], "whole_molecule": {"held_by": "no bond or hydrogen bond, going by distances", "shortest_distances_Å": {"its H to the face's O": 2.47}, "height_of_its_Mo_above_the_undisturbed_layer's_highest_heavy_atom_Å": 0.1, "bader_charge_of_the_bound_molecule_e": 0.02, "binding_energy_eV": {"r²SCAN+rVV10": -0.74, "rev-vdW-DF2": -0.65, "optB88-vdW": -0.96, "HSE06-D3(BJ)": -0.8, "spread": "0.31 eV (42%)"}, "vibrations": "estimated", "desorption": {"log10_prefactor_per_second_at_250_C": 16.4, "log10_rate_constant_per_second": {"r²SCAN+rVV10": [9.0, 10.4, 11.4], "rev-vdW-DF2": [10.0, 11.2, 12.0], "optB88-vdW": [6.3, 8.3, 9.6], "HSE06-D3(BJ)": [8.3, 9.9, 10.9], "spread": [3.7, 2.9, 2.4]}}}, "fastest_reaction_by_r²SCAN+rVV10_at_250_C": {"equation": "O–H* + Mo(C₆H₆)₂ → O–Mo(C₆H₆)(C₆H₆·H)*", "sort": "addition of the face's O–H to its C₆H₆ ligand and its Mo", "lengths_at_its_top_Å": {"O–H, parting": 1.35, "H–C, forming": 1.95, "Mo–O, forming": 2.22}, "reaction_energy_eV": {"r²SCAN+rVV10": -0.37, "rev-vdW-DF2": -0.28, "optB88-vdW": -0.73, "HSE06-D3(BJ)": -0.28, "spread": "0.45 eV (122%)"}, "vibrations": "estimated", "log10_prefactor_per_second_at_250_C": 12.5, "notes_on_the_results": {"doubts": ["The search met a form of the layer that lies 0.30 eV below the one that it was given, and its energies count from that."]}}, "notes_on_the_results": {"doubts": ["The search met a form of the layer that lies 0.30 eV below the one that it was given, and its energies count from that."]}}}, "comparison": {"about": "These are calculated steps on ideal slabs, and no forecast of whether or where a film grows, even where the methods agree. A rule that we built on such steps called 22 of 50 published cases of selective deposition rightly (44%), where always saying “no selectivity” gets 25. What follows comes from the same states as the rates above. The precursor's uptake is how often an empty site gains it for at least a second. Where the bound molecule stays that long, every collision is assumed to count, less any that a calculated saddle before that state turns back. Otherwise it's the collisions times the chance of its likeliest reaction that leaves its central atom there. It has a range where a product can fall back or carry that atom off, or where the whole molecule, if it ignored its neighbours, would fill most sites but leaves within a second, as the further step that uses that state up takes a second or no time. Where r²SCAN+rVV10 has a by-product leave within that second, its calculated exit is the further step, and gives no range. By our own criterion the inhibitor stays where a lone molecule takes the layer's form within 100 s at 100 Pa, and then can't return to the gas within a second. A form that loses an H to a metal, or an acidic one to a bare metallic nitride's N or a metal's adsorbed O (whose hop to the metal is assumed), stays instead unless it's over 0.2 eV uphill in free energy, with that H adsorbed or gone as H₂ at 0.1 Pa, and always where we lack the H's energy. The layer is then taken to be complete, unless heat removes one of its molecules, or takes one over the top of a scission on a metal (other than a β hydrogen's), within a second, which may only thin it, and the precursor then has no rate. Nor has it where a form that wouldn't last crosses such a top, or loses one of two fragments other than H, sooner than it returns to the gas. Otherwise, where no form stays the surface is taken to be clean, though a few molecules may still break there, and where only another form does, whose layer wasn't calculated, the precursor has no rate. A layer is full by our own cut-off on what a further molecule gains, and a missing molecule's site is as it was before the inhibitor came. Further bonds, cross-links and reactions of a molecule's leftover ligands are left out, and only a few sorts of loss were searched. A form that has given off a by-product is assumed not to return, though on a hydroxylated oxide it might, by taking a neighbouring OH's proton.", "the_inhibitor's_fate": {"Mo(110)": {"note": "These leave out a possible way of decomposing, which wasn't searched.", "r²SCAN+rVV10": ["thins or decomposes", "thins or decomposes", "thins or decomposes"], "rev-vdW-DF2": ["thins or decomposes", "thins or decomposes", "thins or decomposes"], "optB88-vdW": ["thins or decomposes", "thins or decomposes", "thins or decomposes"]}, "SiO₂": {"r²SCAN+rVV10": ["stays", "stays", "stays"], "rev-vdW-DF2": ["stays", "stays", "stays"], "optB88-vdW": ["stays", "stays", "stays"], "HSE06-D3(BJ)": ["stays", "stays", "stays"], "ωB97M-V": ["stays", "stays", "stays"]}}, "log10_of_the_precursor's_uptake_on_Mo(110)_over_that_on_SiO₂": {"without the inhibitor": {"r²SCAN+rVV10": ["4.4 to 7.3", "4.4 to 9.4", "4.4 to 10.7"], "rev-vdW-DF2": ["4.5 to 7.9", "4.5 to 9.8", "4.4 to 11.1"], "optB88-vdW": ["0.0 to 3.4", "0.5 to 6.2", "1.0 to 8.1"], "spread": [4.5, 4.0, 3.4]}}, "at_250_C": {"the inhibitor": "By r²SCAN+rVV10, on Mo(110) the inhibitor thins or decomposes, and on SiO₂ it stays. On Mo(110) heat breaks up a better-held molecule of the layer in very roughly 10^-11 s (C₆H₁₇N₂Si* → CH₂* + C₅H₁₅N₂Si*, -0.4 eV), though its fragments may rejoin. What that leaves can differ from the calculated gap. On SiO₂ one more molecule would still lower the free energy, by up to 0.5 eV, so a real layer may be denser, and may block better. On SiO₂ each of its molecules keeps a reactive group on its Si, whose further reactions are left out.", "without the inhibitor": "By r²SCAN+rVV10, on Mo(110) the precursor binds by 4.5 eV and stays, and is assumed to be taken up at every collision, which is an upper limit, as any barrier on its way in is left out. On Mo(110) its bound state already has a bond far longer than in the gas, and so is partly reacted. On SiO₂ the precursor is taken up by reacting (O–H* + Mo(C₆H₆)₂ → O–Mo(C₆H₆)(C₆H₆·H)*), at about 10^-5 s⁻¹, or at about 10^0 s⁻¹ if that product, which can fall back, is used up at once. On SiO₂ that reaction may have an easier way than the one that is given, so the rate may be too low. Its calculated uptake is at least tenfold faster on Mo(110) by r²SCAN+rVV10 and rev-vdW-DF2, but left undecided between the two by optB88-vdW."}}}